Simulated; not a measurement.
{"material": "amorphous Sn₀.₇La₀.₃O₁.₈₅ on InAs", "family": "amorphous insulators on silicon, germanium and other cubic channels", "design": {"channel": "InAs", "host": "Sn", "guest": "La", "share": 0.3, "nitrogen": 0}, "what": "one cell of amorphous Sn₀.₇La₀.₃O₁.₈₅", "formula": "La12Sn28O74", "method": "Quenched from the melt with the learned potential PET-MAD, which also gave the vibrations, and relaxed with its cell in r²SCAN (our DFT code). The gap with vibrations is from one snapshot, so its difference from the gap at rest is noisy. A gap is at Γ. It passes over one filled level for every 20 anions, and up to as many empty ones that are spread over fewer than ten atoms. The optical permittivity is from r²SCAN in VASP.", "check_against_measurements": {"summary": "This method failed its check, against internal photoemission from one group on 12 channels and photoemission from seven groups on silicon. Between channels, a change in the insulator's conduction edge over the channel's valence edge was 0.68 eV off (root mean square), where 0.5 was allowed and predicting no change gives 0.70. A change of insulator was 0.69 eV off for electrons, against 0.64, and 0.87 for holes, against 0.92. Without silica, both were about twice as far off as predicting no change. Against internal photoemission, the conduction edges of insulators other than silica lay 0.5 eV too low on silicon, on average, and 0.5 eV too high on germanium. Barriers for holes were 0.7 eV too high on average, and Al₂O₃'s and HfO₂'s on silicon 0.9 to 2.3 eV too high. Nine of the alloy channels weren't compared, SiGe among them. The channel's gap, which the barrier for electrons subtracts, is unchecked, as are the density, the permittivity and the bonds.", "properties": {}}, "caveats": ["By our own rule, a cell is partly crystallised if its cations' strongest Bragg peak is over half a perfect crystal's. Glassy ones have 0.15 to 0.4 of it, and some lie between.", "The hybrid's gaps of these glasses can miss those of real films by about 2 eV either way. Silica's is 9.9 eV against a measured 8.9 (Afanas'ev and Stesmans, 2000)."], "quench_ps": 13.8, "partly_crystallised": false, "density_g_cm3": 6.298, "optical_permittivity_zz": 4.104, "gap_ev": {"r2scan": 2.482, "hse06": 3.459, "dielectric_dependent_pbe0": 4.135, "dielectric_dependent_pbe0_with_vibrations": 3.924}, "cations": {"La": {"anions_around": 7.667, "median_bond_angstrom": 2.527}, "Sn": {"anions_around": 5.643, "median_bond_angstrom": 2.064}}, "largest_force_left_ev_angstrom": 0.03, "structure_from_learned_potential": {"lattice_angstrom": [[11.77, 0.0, 0.0], [0.0, 11.77, 0.0], [0.0, 0.0, 11.77]], "sites_fractional": [["O", 0.7486, 0.3403, 0.1714], ["La", 0.4517, 0.6224, 0.6443], ["O", 0.7722, 0.9391, 0.9344], ["O", 0.7017, 0.1583, 0.0578], ["Sn", 0.8026, 0.4633, 0.2716], ["O", 0.1618, 0.7385, 0.8968], ["Sn", 0.1355, 0.9006, 0.9329], ["O", 0.8243, 0.975, 0.6766], ["Sn", 0.3778, 0.3168, 0.3277], ["O", 0.3487, 0.9447, 0.2047], ["O", 0.1707, 0.2838, 0.7149], ["Sn", 0.6537, 0.5566, 0.9349], ["O", 0.5231, 0.5607, 0.8307], ["Sn", 0.6728, 0.8782, 0.6553], ["O", 0.7492, 0.1635, 0.8294], ["O", 0.741, 0.7577, 0.7648], ["Sn", 0.4105, 0.1006, 0.5623], ["Sn", 0.4006, 0.6003, 0.3508], ["O", 0.4037, 0.9979, 0.4301], ["Sn", 0.875, 0.0471, 0.8366], ["O", 0.6074, 0.58, 0.1095], ["O", 0.6384, 0.9416, 0.5012], ["O", 0.8528, 0.6023, 0.3971], ["O", 0.4087, 0.2512, 0.4848], ["O", 0.9684, 0.7849, 0.2717], ["Sn", 0.663, 0.1989, 0.2295], ["O", 0.7205, 0.7027, 0.9707], ["O", 0.9429, 0.6724, 0.7856], ["Sn", 0.8555, 0.7857, 0.896], ["O", 0.4717, 0.2249, 0.8936], ["O", 0.842, 0.141, 0.2331], ["Sn", 0.7461, 0.7134, 0.1417], ["O", 0.5198, 0.7958, 0.6784], ["O", 0.8653, 0.3353, 0.9505], ["O", 0.3935, 0.7327, 0.9776], ["O", 0.1949, 0.9691, 0.7861], ["O", 0.5981, 0.9775, 0.776], ["La", 0.0717, 0.2489, 0.3229], ["Sn", 0.7962, 0.3325, 0.7913], ["O", 0.8136, 0.2609, 0.6255], ["O", 0.3006, 0.6305, 0.4852], ["Sn", 0.283, 0.5994, 0.9444], ["Sn", 0.5795, 0.1458, 0.783], ["O", 0.0099, 0.1192, 0.7517], ["La", 0.0729, 0.9574, 0.6068], ["La", 0.9557, 0.9662, 0.1929], ["Sn", 0.9929, 0.2508, 0.6338], ["O", 0.2925, 0.9403, 0.9892], ["O", 0.7675, 0.5079, 0.8175], ["O", 0.9639, 0.3597, 0.7614], ["O", 0.7149, 0.7393, 0.3138], ["La", 0.3696, 0.1172, 0.0645], ["O", 0.6611, 0.8591, 0.1459], ["O", 0.1048, 0.5664, 0.6022], ["Sn", 0.2333, 0.1348, 0.7662], ["La", 0.783, 0.0932, 0.4934], ["O", 0.1876, 0.8785, 0.4333], ["O", 0.4199, 0.4011, 0.684], ["O", 0.0604, 0.3559, 0.5173], ["La", 0.0442, 0.6531, 0.1634], ["La", 0.5459, 0.885, 0.3292], ["O", 0.5714, 0.1517, 0.6098], ["Sn", 0.6789, 0.6229, 0.4461], ["Sn", 0.1522, 0.7176, 0.4928], ["O", 0.5995, 0.3992, 0.9781], ["O", 0.1734, 0.7761, 0.6548], ["O", 0.4001, 0.0827, 0.7372], ["O", 0.1309, 0.5206, 0.9007], ["O", 0.3996, 0.7376, 0.2518], ["O", 0.647, 0.5552, 0.6021], ["O", 0.8463, 0.5746, 0.1543], ["O", 0.088, 0.6054, 0.3754], ["Sn", 0.6533, 0.9957, 0.0491], ["La", 0.0766, 0.3284, 0.9229], ["O", 0.5755, 0.0538, 0.2078], ["O", 0.2271, 0.1787, 0.9309], ["O", 0.2369, 0.0928, 0.5881], ["O", 0.9911, 0.1316, 0.5096], ["O", 0.3038, 0.1697, 0.2648], ["Sn", 0.2578, 0.0035, 0.3363], ["O", 0.523, 0.688, 0.437], ["La", 0.5964, 0.3482, 0.5415], ["La", 0.2534, 0.4078, 0.5691], ["O", 0.9418, 0.0953, 0.9941], ["Sn", 0.8018, 0.6178, 0.6851], ["O", 0.8992, 0.7782, 0.0632], ["Sn", 0.8674, 0.2288, 0.0809], ["O", 0.2337, 0.6414, 0.1068], ["O", 0.5047, 0.0002, 0.9771], ["O", 0.1249, 0.8531, 0.1023], ["O", 0.2918, 0.601, 0.77], ["Sn", 0.8715, 0.786, 0.4091], ["O", 0.1057, 0.0514, 0.2838], ["O", 0.9919, 0.7823, 0.5268], ["Sn", 0.4995, 0.4453, 0.1111], ["O", 0.3823, 0.4784, 0.228], ["O", 0.9804, 0.9013, 0.8547], ["O", 0.8517, 0.949, 0.3755], ["O", 0.937, 0.4012, 0.3437], ["Sn", 0.3075, 0.8023, 0.1149], ["O", 0.5026, 0.2926, 0.1971], ["O", 0.0219, 0.2914, 0.1259], ["La", 0.4222, 0.885, 0.8322], ["O", 0.2247, 0.3661, 0.3727], ["O", 0.7606, 0.7438, 0.5468], ["Sn", 0.4796, 0.3889, 0.8411], ["O", 0.6602, 0.4768, 0.3601], ["O", 0.44, 0.4558, 0.4403], ["O", 0.8673, 0.4965, 0.5953], ["Sn", 0.9854, 0.5068, 0.4768], ["O", 0.6244, 0.3265, 0.7543], ["O", 0.6607, 0.2247, 0.3942], ["Sn", 0.1166, 0.6446, 0.7582], ["O", 0.3763, 0.4501, 0.9806]]}, "structure_after_r2scan": {"lattice_angstrom": [[11.788, 0.062, -0.08], [0.062, 11.986, -0.01], [-0.08, -0.01, 11.522]], "sites_fractional": [["O", 0.7445, 0.3329, 0.1737], ["La", 0.4501, 0.6296, 0.6478], ["O", 0.769, 0.9388, 0.9236], ["O", 0.6943, 0.1566, 0.0528], ["Sn", 0.7965, 0.4635, 0.2634], ["O", 0.1453, 0.7268, 0.8991], ["Sn", 0.1308, 0.8897, 0.9335], ["O", 0.8218, 0.9767, 0.6776], ["Sn", 0.3715, 0.3213, 0.3232], ["O", 0.347, 0.9468, 0.2111], ["O", 0.1787, 0.2596, 0.6887], ["Sn", 0.6559, 0.5648, 0.951], ["O", 0.5298, 0.5665, 0.8335], ["Sn", 0.6724, 0.8818, 0.6572], ["O", 0.7604, 0.1674, 0.8274], ["O", 0.7332, 0.7558, 0.769], ["Sn", 0.3994, 0.1084, 0.5562], ["Sn", 0.4062, 0.6002, 0.338], ["O", 0.4181, 0.9952, 0.4327], ["Sn", 0.8799, 0.0451, 0.8363], ["O", 0.598, 0.5697, 0.1188], ["O", 0.6545, 0.9411, 0.4958], ["O", 0.8481, 0.6044, 0.3995], ["O", 0.4002, 0.2593, 0.4865], ["O", 0.9264, 0.7759, 0.2575], ["Sn", 0.6558, 0.1957, 0.2291], ["O", 0.7163, 0.7143, 0.9903], ["O", 0.9421, 0.6752, 0.7768], ["Sn", 0.852, 0.7871, 0.8912], ["O", 0.4753, 0.2265, 0.8797], ["O", 0.8306, 0.131, 0.2394], ["Sn", 0.7845, 0.7325, 0.1551], ["O", 0.5199, 0.8009, 0.6771], ["O", 0.8661, 0.3324, 0.9588], ["O", 0.3766, 0.7334, 0.9648], ["O", 0.1861, 0.9604, 0.7828], ["O", 0.5898, 0.9896, 0.7689], ["La", 0.0715, 0.2469, 0.3328], ["Sn", 0.8055, 0.3401, 0.7941], ["O", 0.8232, 0.265, 0.6286], ["O", 0.3013, 0.6235, 0.4716], ["Sn", 0.2739, 0.5943, 0.9571], ["Sn", 0.5942, 0.156, 0.7799], ["O", 0.0174, 0.1176, 0.7532], ["La", 0.0649, 0.962, 0.5698], ["La", 0.9599, 0.9661, 0.1997], ["Sn", 0.9997, 0.2558, 0.6382], ["O", 0.2872, 0.941, 0.9876], ["O", 0.7716, 0.5139, 0.8304], ["O", 0.9771, 0.3584, 0.7741], ["O", 0.7063, 0.7416, 0.3163], ["La", 0.3746, 0.1088, 0.0758], ["O", 0.7293, 0.893, 0.1652], ["O", 0.1042, 0.5718, 0.5903], ["Sn", 0.2086, 0.1257, 0.7843], ["La", 0.7844, 0.0983, 0.4937], ["O", 0.1824, 0.8646, 0.407], ["O", 0.4275, 0.4167, 0.6788], ["O", 0.0587, 0.363, 0.5202], ["La", 0.0548, 0.6422, 0.1496], ["La", 0.5479, 0.8869, 0.3273], ["O", 0.5611, 0.1584, 0.6092], ["Sn", 0.6765, 0.6237, 0.4446], ["Sn", 0.1567, 0.7131, 0.4778], ["O", 0.606, 0.3999, 0.9746], ["O", 0.1969, 0.7734, 0.6423], ["O", 0.3649, 0.0799, 0.7229], ["O", 0.1305, 0.5106, 0.9972], ["O", 0.4201, 0.741, 0.2444], ["O", 0.6446, 0.5585, 0.6045], ["O", 0.8432, 0.5717, 0.146], ["O", 0.0785, 0.6071, 0.3623], ["Sn", 0.6603, 0.9934, 0.0484], ["La", 0.0782, 0.3349, 0.9541], ["O", 0.5692, 0.0535, 0.2041], ["O", 0.2219, 0.1815, 0.944], ["O", 0.2287, 0.0798, 0.5104], ["O", 0.9877, 0.1409, 0.5088], ["O", 0.3067, 0.1727, 0.2632], ["Sn", 0.2594, 0.0089, 0.3487], ["O", 0.519, 0.6834, 0.4427], ["La", 0.5907, 0.3532, 0.5372], ["La", 0.2531, 0.4127, 0.5686], ["O", 0.9356, 0.0865, 0.0021], ["Sn", 0.7965, 0.6152, 0.6885], ["O", 0.9216, 0.7673, 0.0451], ["Sn", 0.8592, 0.2201, 0.0844], ["O", 0.2468, 0.6531, 0.1268], ["O", 0.506, 0.9771, 0.9884], ["O", 0.1274, 0.851, 0.1062], ["O", 0.2562, 0.5702, 0.7801], ["Sn", 0.8688, 0.7842, 0.4196], ["O", 0.1069, 0.0544, 0.284], ["O", 1.0, 0.7723, 0.5289], ["Sn", 0.5, 0.4374, 0.1075], ["O", 0.377, 0.4755, 0.2187], ["O", 0.9777, 0.8993, 0.8514], ["O", 0.8972, 0.9479, 0.4128], ["O", 0.93, 0.4022, 0.3429], ["Sn", 0.312, 0.8082, 0.1159], ["O", 0.4994, 0.2891, 0.1942], ["O", 0.012, 0.2787, 0.1374], ["La", 0.4164, 0.8971, 0.8247], ["O", 0.2191, 0.3709, 0.3679], ["O", 0.76, 0.7426, 0.552], ["Sn", 0.4893, 0.3942, 0.8379], ["O", 0.6599, 0.4777, 0.36], ["O", 0.441, 0.4548, 0.4303], ["O", 0.8705, 0.4967, 0.6023], ["Sn", 0.9805, 0.5093, 0.4733], ["O", 0.6345, 0.3319, 0.7506], ["O", 0.6552, 0.2233, 0.3962], ["Sn", 0.113, 0.6632, 0.7392], ["O", 0.3796, 0.4494, 0.9736]]}, "run_times": ["r²SCAN and HSE06 on the channel's crystal in our DFT code (8 atoms): 52 s on 16 vCPUs (AMD EPYC).", "melt, quench and vibrations of the glass with PET-MAD, 6 runs (114 atoms): 973 to 2,774 s each on 4 vCPUs (AMD EPYC, Intel Xeon).", "r²SCAN relaxation of the glass in our DFT code, 6 runs (114 atoms): 178 to 932 s each on 16 vCPUs (AMD EPYC, Intel Xeon).", "levels of the glass in our DFT code, once with HSE06 and twice with dielectric-dependent PBE0, 6 runs (114 atoms): 423 to 770 s each on 16 vCPUs (AMD EPYC, Intel Xeon).", "melt and quench of the insulator on the channel with PET-MAD, 10 runs (254 atoms): 618 to 1,556 s each on 16 vCPUs (AMD EPYC, Intel Xeon).", "r²SCAN relaxation of the stack in our DFT code, 10 runs (254 atoms): 526 to 1,559 s each on 16 vCPUs (AMD EPYC, Intel Xeon)."]}